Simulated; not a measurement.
{"series": "A free film of polar orthorhombic (Pca2₁) HfO2 with (001) faces, 6 layers of cations thick, with its lattice free", "what_changes": "what cancels the polarisation's bound charge", "about": "These values are gathered from the members' own records, and the series may have further members that aren't given here. A pair of members is compared in the methods that have both. The methods disagree on it if two put it in opposite orders, each by more than any stated margin, and it's otherwise too close to tell if one is within that margin. Signs are counted likewise. A percentage is null where the mean size is within the margin. Agreement between methods doesn't show that they're right.", "quantities": [{"quantity": "the film's gap, in eV", "methods_and_checks": [{"for": ["nothing"], "about": "Single points, in VASP unless another code is named, on r²SCAN+rVV10 structures that the learned potential PET-MAD searched, at 0 K with static nuclei. One-shot HSE06 is HSE06's energy and levels on r²SCAN+rVV10's orbitals, without self-consistency. The crystals' ionisation energies in HSE06, one-shot or self-consistent, against 9 from photoemission on oxides and GaN: 7% off on average (our mark is 10%), and 3 are too large in size; the changes between them are 71% off (mark 50%), and 24 of 27 go the right way. This missed our marks. A search with twice the effort, from another seed, found a lower form, by over 0.02 J/m², in 0 of 40 bare films that keep their phase. The largest gain was 0.00 J/m², or 0% of their mean surface energy. The records give the forms so found, but a film with no such start may have missed as much. One-shot gaps are wider than self-consistent ones by 10% in TiO2, 32% in CeO2, and within 5% of them in our other compounds that had both."}, {"for": ["1 × (OH⁻ added on the polarisation's positive face and H⁺ added on its negative one)"], "about": "Single points, in VASP unless another code is named, on r²SCAN+rVV10 structures that the learned potential PET-MAD searched, at 0 K with static nuclei. One-shot HSE06 is HSE06's energy and levels on r²SCAN+rVV10's orbitals, without self-consistency. The crystals' ionisation energies in HSE06, one-shot or self-consistent, against 9 from photoemission on oxides and GaN: 7% off on average (our mark is 10%), and 3 are too large in size; the changes between them are 71% off (mark 50%), and 24 of 27 go the right way. This missed our marks. A search with twice the effort, from another seed, found a lower form, by over 0.02 J/m², in 3 of 34 films with an ending or moved ions that keep their phase. The largest gain was 0.09 J/m², or 8% of their mean surface energy. The records give the forms so found, but a film with no such start may have missed as much. With hydrogen on the faces, the levels depend on which of several nearly tied arrangements is lowest. In 33 of our first 94 watered films with several forms, those within 0.1 eV of each other differed by over 0.5 eV in the vacuum's step, and by up to 1.9 eV, or 30% of an ionisation energy. One-shot gaps are wider than self-consistent ones by 10% in TiO2, 32% in CeO2, and within 5% of them in our other compounds that had both."}], "members": [{"member": "nothing", "note": "It has left its phase, as it was cut. DFT relaxed no start in that phase.", "r²SCAN+rVV10": 4.6, "one-shot HSE06": 5.85, "HSE06": 5.73}, {"member": "1 × (OH⁻ added on the polarisation's positive face and H⁺ added on its negative one)", "r²SCAN+rVV10": 4.02, "one-shot HSE06": 5.18, "HSE06": 5.06}], "agreement": {"margin": 0.05, "all methods": {"on_each_member's_sign": {"agree": 2, "disagree": 0}, "on_each_pair's_order": {"agree": 1, "disagree": 0}}, "one-shot HSE06 against r²SCAN+rVV10": {"on_each_member's_sign": {"agree": 2, "disagree": 0}, "on_each_pair's_order": {"agree": 1, "disagree": 0}, "mean_difference": 1.21, "mean_absolute_difference_as_percent_of_the_mean_size": 28.0, "mean_absolute_difference_in_changes_between_members_as_percent_of_their_mean_size": 15.5}, "HSE06 against r²SCAN+rVV10": {"on_each_member's_sign": {"agree": 2, "disagree": 0}, "on_each_pair's_order": {"agree": 1, "disagree": 0}, "mean_difference": 1.09, "mean_absolute_difference_as_percent_of_the_mean_size": 25.2, "mean_absolute_difference_in_changes_between_members_as_percent_of_their_mean_size": 15.5}}}, {"quantity": "the mean strain of the free lattice, in per cent", "methods_and_checks": [{"for": ["nothing"], "about": "Single points, in VASP unless another code is named, on r²SCAN+rVV10 structures that the learned potential PET-MAD searched, at 0 K with static nuclei. One-shot HSE06 is HSE06's energy and levels on r²SCAN+rVV10's orbitals, without self-consistency. It hasn't been checked against measurements. A search with twice the effort, from another seed, found a lower form, by over 0.02 J/m², in 0 of 40 bare films that keep their phase. The largest gain was 0.00 J/m², or 0% of their mean surface energy. The records give the forms so found, but a film with no such start may have missed as much."}, {"for": ["1 × (OH⁻ added on the polarisation's positive face and H⁺ added on its negative one)"], "about": "Single points, in VASP unless another code is named, on r²SCAN+rVV10 structures that the learned potential PET-MAD searched, at 0 K with static nuclei. One-shot HSE06 is HSE06's energy and levels on r²SCAN+rVV10's orbitals, without self-consistency. It hasn't been checked against measurements. A search with twice the effort, from another seed, found a lower form, by over 0.02 J/m², in 3 of 34 films with an ending or moved ions that keep their phase. The largest gain was 0.09 J/m², or 8% of their mean surface energy. The records give the forms so found, but a film with no such start may have missed as much."}], "members": [{"member": "nothing", "note": "It has left its phase, as it was cut. DFT relaxed no start in that phase.", "r²SCAN+rVV10": -0.86}, {"member": "1 × (OH⁻ added on the polarisation's positive face and H⁺ added on its negative one)", "r²SCAN+rVV10": -0.23}]}, {"quantity": "the vacuum's level beside the polarisation's negative face, over that beside its positive one, in eV", "methods_and_checks": [{"for": ["nothing"], "about": "Single points, in VASP unless another code is named, on r²SCAN+rVV10 structures that the learned potential PET-MAD searched, at 0 K with static nuclei. One-shot HSE06 is HSE06's energy and levels on r²SCAN+rVV10's orbitals, without self-consistency. It hasn't been checked against measurements. A search with twice the effort, from another seed, found a lower form, by over 0.02 J/m², in 0 of 40 bare films that keep their phase. The largest gain was 0.00 J/m², or 0% of their mean surface energy. The records give the forms so found, but a film with no such start may have missed as much."}, {"for": ["1 × (OH⁻ added on the polarisation's positive face and H⁺ added on its negative one)"], "about": "Single points, in VASP unless another code is named, on r²SCAN+rVV10 structures that the learned potential PET-MAD searched, at 0 K with static nuclei. One-shot HSE06 is HSE06's energy and levels on r²SCAN+rVV10's orbitals, without self-consistency. It hasn't been checked against measurements. A search with twice the effort, from another seed, found a lower form, by over 0.02 J/m², in 3 of 34 films with an ending or moved ions that keep their phase. The largest gain was 0.09 J/m², or 8% of their mean surface energy. The records give the forms so found, but a film with no such start may have missed as much. With hydrogen on the faces, the levels depend on which of several nearly tied arrangements is lowest. In 33 of our first 94 watered films with several forms, those within 0.1 eV of each other differed by over 0.5 eV in the vacuum's step, and by up to 1.9 eV, or 30% of an ionisation energy."}], "members": [{"member": "nothing", "note": "It has left its phase, as it was cut. DFT relaxed no start in that phase.", "r²SCAN+rVV10": 0.0, "r²SCAN": 0.0, "PBEsol": 0.0, "LDA": 0.0}, {"member": "1 × (OH⁻ added on the polarisation's positive face and H⁺ added on its negative one)", "r²SCAN+rVV10": -0.11, "r²SCAN": -0.11, "PBEsol": -0.13, "LDA": -0.13}], "agreement": {"margin": 0.05, "all methods": {"on_each_member's_sign": {"agree": 1, "disagree": 0, "too_close_to_tell": 1}, "on_each_pair's_order": {"agree": 1, "disagree": 0}}, "r²SCAN against r²SCAN+rVV10": {"on_each_member's_sign": {"agree": 1, "disagree": 0, "too_close_to_tell": 1}, "on_each_pair's_order": {"agree": 1, "disagree": 0}, "mean_difference": 0.0, "mean_absolute_difference_as_percent_of_the_mean_size": 0.0, "mean_absolute_difference_in_changes_between_members_as_percent_of_their_mean_size": 0.0}, "PBEsol against r²SCAN+rVV10": {"on_each_member's_sign": {"agree": 1, "disagree": 0, "too_close_to_tell": 1}, "on_each_pair's_order": {"agree": 1, "disagree": 0}, "mean_difference": -0.01, "mean_absolute_difference_as_percent_of_the_mean_size": 18.2, "mean_absolute_difference_in_changes_between_members_as_percent_of_their_mean_size": 18.2}, "LDA against r²SCAN+rVV10": {"on_each_member's_sign": {"agree": 1, "disagree": 0, "too_close_to_tell": 1}, "on_each_pair's_order": {"agree": 1, "disagree": 0}, "mean_difference": -0.01, "mean_absolute_difference_as_percent_of_the_mean_size": 18.2, "mean_absolute_difference_in_changes_between_members_as_percent_of_their_mean_size": 18.2}}}]}